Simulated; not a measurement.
{"formula": "Sr2ScNi3As4", "space_group": "P-4m2", "property": "relaxed structure and formation energy", "method": {"name": "r²SCAN", "program": "dft", "known_error": "On compounds other than oxides and halides in our tests, it missed measured formation enthalpies by 0.06 eV per atom and volumes by 1.6% on average. Its competing phases and elements may have used any of our builds. Put on one zero, their energies agreed within 0.13 meV per atom in nine of ten, but about one magnetic run in fifty ended in another state."}, "notes": ["A learned potential took the relaxation's first steps, and DFT finished it. No distortion of lower symmetry was looked for, except any that an order of spins or orbitals brings, so the crystal may be unstable against one.", "The hull is built from a list of measured and predicted phases of these elements, in the same method. Most of those were relaxed by a learned potential and then loosely by DFT, which in a few left the potential's cell as it was.", "In our tests the cohesive energies of 22 transition metals missed by 0.4 eV per atom on average, and a compound carries its elements' errors in proportion.", "The states at the Fermi level are averaged over about 0.1 eV.", "A label such as Ni1 counts that element's sites, in the structure's order.", "Our list of phases has no other structure of this formula, so none was compared."], "structure": {"cell": {"a": 4.262, "c": 10.336}, "sites": [["Sr", "2g", 0, 0.5, 0.269], ["Sc", "1a", 0, 0, 0], ["Ni", "1b", 0.5, 0.5, 0], ["Ni", "2g", 0, 0.5, 0.605], ["As", "1c", 0.5, 0.5, 0.5], ["As", "1d", 0, 0, 0.5], ["As", "2g", 0, 0.5, 0.8509]], "relaxed_in": "r²SCAN", "before_relaxation": {"source": "a calculated one from the Alexandria database", "space_group": "P-4m2", "cell": {"a": 4.284, "c": 10.427}, "sites": [["Sr", "2g", 0, 0.5, 0.2681], ["Sc", "1a", 0, 0, 0], ["Ni", "1b", 0.5, 0.5, 0], ["Ni", "2g", 0, 0.5, 0.6086], ["As", "1c", 0.5, 0.5, 0.5], ["As", "1d", 0, 0, 0.5], ["As", "2g", 0, 0.5, 0.851]]}}, "values": {"formation_energy_eV_per_atom": -0.869, "energy_above_hull_meV_per_atom": 93, "cohesive_energy_eV_per_atom": 4.17, "band_gap_eV": 0.0, "states_at_fermi_level_per_eV_per_atom": 0.4, "unenhanced_sommerfeld_coefficient_mJ_per_K2_per_mol_of_atoms": 0.94, "density_g_per_cm3": 6.16, "volume_Å3_per_atom": 18.77, "magnetic_order": "none", "dimensions_of_bonding": 3, "is_polar": false, "nearest_neighbours_Å": {"Ni–As": 2.39, "Sc–As": 2.63, "Sr–As": 3.2}, "neighbours": {"Sr": "8 As (4 at 3.20 and 4 at 3.26 Å)", "Sc": "4 As at 2.63 Å and 4 Ni at 3.01 Å [ScAs₄ tetrahedron]", "Ni1": "4 As at 2.63 Å and 4 Sc at 3.01 Å [NiAs₄ tetrahedron]", "Ni2": "5 As (4 at 2.39 and 1 at 2.54 Å) [distorted NiAs₅ square pyramid]", "As1 and As2": "4 Ni at 2.39 Å and 4 Sr at 3.20 Å", "As3": "3 Ni (1 at 2.54 and 2 at 2.63 Å), 2 Sc at 2.63 Å and 4 Sr at 3.26 Å"}, "shortest_distances_of_other_pairs_Å": {"Sr–Ni": 3.28, "Sr–Sc": 3.5, "Ni–Ni": 3.71}, "lowest_mixture_of_other_formulas": [{"formula": "SrNi5As3", "space_group": "Cmcm", "share_of_atoms": 0.54, "formation_energy_eV_per_atom": -0.551, "structure_is_from": "the Materials Project"}, {"formula": "ScAs", "space_group": "Fm-3m", "share_of_atoms": 0.2, "formation_energy_eV_per_atom": -1.593, "structure_is_from": "the Materials Project"}, {"formula": "Sr5As4", "space_group": "Cmce", "share_of_atoms": 0.18, "formation_energy_eV_per_atom": -1.346, "structure_is_by_analogy": true}, {"formula": "SrAs", "space_group": "P-62m", "share_of_atoms": 0.08, "formation_energy_eV_per_atom": -1.291, "structure_is_from": "the Materials Project"}], "energy_above_that_mixture_meV_per_atom": 93}, "notes_on_the_results": {"notes": ["Through its 8 As, Sr shares faces with 4 Sr and 5 Ni, edges with 4 Sr, 2 Sc and 2 Ni, and corners with 4 Sr, 4 Sc and 8 Ni. Through its 4 As, Sc shares edges with 4 Sr and 4 Ni, and corners with 8 Sr, 4 Sc (Sc–As–Sc 108°) and 4 Ni. Through its 4 As, Ni1 shares edges with 4 Sr and 4 Sc, and corners with 8 Sr and 8 Ni (Ni–As–Ni 108 to 126°). Through its 5 As, Ni2 shares faces with 5 Sr, edges with 4 Ni, and corners with 4 Sr, 2 Sc and 6 Ni (Ni–As–Ni 126°).", "The formation energy is relative to fcc Sr (ferromagnetic in r²SCAN, unlike the real metal; the moments lower that metal by about 8 meV per Sr atom), hcp Sc (ferromagnetic in r²SCAN, unlike the real metal; the moments lower that metal by about 40 meV per Sc atom), ferromagnetic fcc Ni and black As (not its usual form).", "No lower state came from starting with parallel or opposed spins."]}, "run_times": {"relaxation_and_ground_state": ["The learned potential PET-OMat, first guess at the structure, which DFT may not use (10 atoms): 10 s on 4 vCPUs (Intel Xeon).", "r²SCAN single point, 9 runs (10 atoms): from 20 s (196 k-points, light settings) to 76 s (192 k-points, spin-polarised, light settings) on 4 vCPUs (Intel Xeon), summing to 6.8 min.", "r²SCAN single point, 3 runs (20 atoms, spin-polarised, light settings): from 22 s to 32 s (both of those: 98 k-points) on 16 vCPUs (AMD EPYC), summing to 83 s.", "r²SCAN relaxation (10 atoms, 196 k-points, 5 steps): 63 s on 4 vCPUs (Intel Xeon).", "r²SCAN single point with band energies (10 atoms, 256 k-points, bands at 126 k-points): 14 s on 16 vCPUs (AMD EPYC).", "Together these used 58 vCPU-minutes."]}}